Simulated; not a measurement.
{"material": "amorphous Nb₃₉La₃₇Ti₂₄ oxide", "nominal_atomic_percent": {"La": 12.29, "Nb": 12.96, "O": 66.78, "Ti": 7.97}, "how_its_cells_were_made": "The learned potential PET-MAD-S 1.6 cooled 6 melts of about 101 atoms (starting temperature 3800 to 4000 K) at 83 to 89 K/ps, with its pressure corrected to DFT's, to 45% of their starting temperature, and then to 300 K in a few ps. VASP, in r²SCAN+rVV10 without spin, then relaxed each glass's atoms and volume at 0 K. Springs kept the hot anions from pairing. So fast a quench leaves more disorder than a real glass has, and the composition may really crystallise or unmix.", "cell": "Number 5 of 6. One cell's values scatter about the glass's.", "atoms_in_the_cell": {"La": 12, "Nb": 14, "O": 69, "Ti": 8}, "structure": {"method": "A learned potential's quench, last relaxed in r²SCAN+rVV10 by our DFT code.", "cubic_cell_side_angstrom": 11.21, "positions_angstrom": {"La": [[9.22, 3.0, 8.79], [7.39, 0.91, 6.3], [0.22, 10.73, 4.01], [7.86, 5.16, 6.38], [8.31, 0.28, 2.17], [8.27, 7.8, 1.74], [5.03, 3.39, 8.31], [1.92, 2.04, 6.32], [5.36, 6.69, 4.43], [7.97, 9.36, 9.17], [1.97, 1.73, 1.98], [1.77, 8.82, 9.32]], "Nb": [[1.44, 5.16, 8.73], [10.65, 0.41, 10.97], [10.48, 10.68, 7.45], [4.81, 10.57, 8.05], [1.49, 5.55, 1.15], [5.33, 10.47, 0.58], [7.35, 6.01, 10.28], [2.13, 5.6, 4.96], [5.33, 2.53, 0.49], [4.9, 3.14, 4.19], [9.82, 2.77, 4.15], [4.83, 6.73, 8.42], [8.49, 8.65, 5.29], [3.18, 9.01, 2.73]], "O": [[3.72, 10.74, 6.35], [8.43, 7.56, 10.58], [7.21, 6.13, 3.01], [0.21, 0.49, 6.2], [3.27, 5.16, 8.44], [8.26, 5.2, 8.86], [9.21, 0.95, 4.38], [8.47, 2.77, 2.66], [1.29, 5.45, 3.22], [9.65, 4.77, 3.56], [6.52, 4.05, 4.41], [5.59, 5.34, 9.7], [0.25, 9.4, 11.01], [10.54, 9.18, 5.59], [10.86, 6.81, 1.74], [1.95, 8.93, 4.27], [4.01, 8.43, 7.65], [6.48, 2.71, 10.31], [7.24, 3.04, 7.32], [2.01, 7.7, 1.55], [3.99, 9.09, 0.67], [10.77, 0.69, 1.65], [6.31, 9.87, 7.33], [6.47, 7.49, 8.86], [0.29, 3.76, 8.45], [0.42, 2.35, 3.95], [0.42, 6.63, 5.19], [4.17, 2.8, 5.85], [3.17, 6.99, 5.65], [6.28, 0.96, 1.22], [3.78, 4.81, 4.19], [4.38, 9.19, 4.52], [5.78, 10.28, 9.95], [0.19, 11.19, 9.03], [4.1, 2.5, 2.6], [9.12, 0.75, 8.0], [7.1, 7.49, 5.68], [8.64, 9.96, 6.76], [1.49, 9.21, 6.95], [9.39, 7.01, 6.72], [5.45, 5.67, 6.96], [7.8, 9.74, 4.01], [6.01, 3.89, 1.68], [2.6, 0.71, 4.28], [1.1, 3.81, 1.18], [10.17, 9.39, 2.36], [10.5, 8.87, 8.28], [3.67, 7.32, 10.0], [9.88, 2.02, 10.68], [4.07, 0.79, 0.27], [1.62, 10.14, 2.07], [8.13, 5.17, 0.64], [5.67, 1.12, 4.49], [6.82, 9.66, 1.35], [3.8, 2.96, 10.61], [1.08, 5.87, 10.45], [5.42, 1.06, 7.89], [9.36, 7.44, 3.98], [9.49, 3.31, 5.88], [9.02, 10.67, 10.98], [4.25, 10.66, 2.58], [3.19, 10.73, 9.26], [1.41, 1.17, 10.96], [4.29, 7.46, 2.55], [2.82, 2.14, 8.38], [0.97, 6.75, 7.89], [1.72, 4.4, 6.24], [3.32, 5.5, 0.94], [6.03, 6.97, 0.47]], "Ti": [[2.89, 1.28, 9.98], [10.99, 7.74, 6.75], [2.98, 8.91, 6.0], [4.26, 11.17, 4.43], [10.67, 6.25, 3.55], [0.41, 8.77, 1.43], [4.28, 7.12, 0.56], [7.6, 4.47, 2.32]]}}, "density": {"method": "The volume that VASP's r²SCAN+rVV10 gave after the learned potential's quench.", "known_error": "It was 4% from the measured density (root mean square) in 45 oxide glasses and dense films.", "g_per_cm3": 5.25}, "thermal_conductivity": {"method": "Calculated by the harmonic theory of Allen and Feldman, in r²SCAN+rVV10 without spin, by our plane-wave PAW DFT code. That relaxed the cell's atoms again at its volume, to 0.003 eV/Å, and found its force constants by perturbation theory, at 500 eV and Γ. They were interpolated to 4×4×4 wavevectors, with the long-ranged forces of the Born charges. A mode's diffusivity sums its couplings to the others by the heat flux, and we gave that sum's delta function a Gaussian's standard deviation of 1 meV, which is four spacings of the lower half of the modes. The modes have Bose–Einstein statistics, and the structure is frozen at every temperature. Anharmonicity, the long free paths of sound waves, any electrons' heat and a film's interfaces are left out.", "known_error": "It usually reads low, and it failed its check on films. For about 55 bulk oxide glasses at room temperature, it gave a median 0.8 of the measured value, and 0.65 to 1.1 for eight in ten. About a quarter of those were measured as diffusivities, which we multiplied by our own heat capacities. For 19 oxide and nitride films the median was 0.8 too, but that range was 0.5 to 1.6, and it predicted the changes between one laboratory's films no better than assuming none. In–Zn and In–Ga–Zn oxides read 0.45 to 0.75, and no oxide of Hf or Zr could be checked. Other temperatures are nearly unchecked, and the cold values can be much lower still, as Si₃N₄'s was at 100 K.", "at_300_k_w_per_m_k": 0.782, "along_x_y_and_z_at_300_k_w_per_m_k": [0.754, 0.761, 0.832], "by_temperature_w_per_m_k": {"100 K": 0.406, "150 K": 0.552, "200 K": 0.656, "250 K": 0.729, "300 K": 0.782, "400 K": 0.849, "500 K": 0.886, "600 K": 0.909}}, "dielectric_response": {"method": "Perturbation theory in r²SCAN+rVV10 by our DFT code, on a shifted 2×2×2 mesh, with the ions' part from the harmonic modes at Γ. One soft mode can dominate that part in a cell.", "known_error": "These weren't themselves checked against measurements. In 356 oxide cells both constants were a median 2% above those of a method in VASP, whose static constant erred by about 25% against measured oxides. That one was 1.6 to 1.8 times too high for five of nine films with much La or Zr, and only 0.4 to 0.6 of the four highest measured constants, those of Nb₂O₅, SrTa₂O₆, LaLuO₃ and a bismuth borate.", "electronic_dielectric_constant": 4.63, "static_dielectric_constant": 23.5, "mean_born_charges_e": {"La": 4.54, "Nb": 5.72, "O": -2.5, "Ti": 4.72}}, "run_times": ["r²SCAN+rVV10 relaxation, perturbation theory with a field and Allen–Feldman sums in our DFT code (103 atoms): 781 s on 16 vCPUs (AMD EPYC)."]}